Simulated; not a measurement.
{"material": "amorphous Hf₀.₆Al₀.₄O₁.₈ on AlGaAs₂", "family": "amorphous insulators on silicon, germanium and other cubic channels", "design": {"channel": "AlGaAs2", "host": "Hf", "guest": "Al", "share": 0.4, "nitrogen": 0}, "what": "one periodic stack of amorphous Hf₀.₆Al₀.₄O₁.₈ and AlGaAs₂(001), with two interfaces", "formula": "Al44Ga24Hf30As40O102", "method": "A stack is periodic, with two abrupt interfaces on AlGaAs₂(001), and has no native oxide, interlayer, hydrogen or fixed charge. Both of the channel's faces end in Al and Ga. The insulator has just enough extra anions to take the electrons of the faces' cut bonds. The channel is an unstrained, ordered cell of eight atoms, and not a random alloy. The insulator was melted and quenched between the faces by the learned potential PET-MAD, with every mass set to 25 u, under restraints that keep the channel whole, its back bonds free of anions, the anions apart and the film unpolarised. Then r²SCAN relaxed it for up to about eight steps at one k-point, with the channel's inner planes held, and lined up the two sides by the potentials at their atoms. The insulator's edges are medians over 6 cells of the glass alone, which PET-MAD quenched and r²SCAN relaxed. They are from PBE0 with 1/ε∞ of exact exchange, in one snapshot of PET-MAD's zero-point and 300 K vibrations. The channel's edges are HSE06's at r²SCAN's lattice, with the valence edge raised as spin–orbit coupling raises r²SCAN's. The code is our DFT code, but for the channel's lattice and spin–orbit shift and the glass's ε∞, which are VASP's.", "check_against_measurements": {"summary": "This method failed its check, against internal photoemission from one group on 12 channels and photoemission from seven groups on silicon. Between channels, a change in the insulator's conduction edge over the channel's valence edge was 0.68 eV off (root mean square), where 0.5 was allowed and predicting no change gives 0.70. A change of insulator was 0.69 eV off for electrons, against 0.64, and 0.87 for holes, against 0.92. Without silica, both were about twice as far off as predicting no change. Against internal photoemission, the conduction edges of insulators other than silica lay 0.5 eV too low on silicon, on average, and 0.5 eV too high on germanium. Barriers for holes were 0.7 eV too high on average, and Al₂O₃'s and HfO₂'s on silicon 0.9 to 2.3 eV too high. Nine of the alloy channels weren't compared, SiGe among them. The channel's gap, which the barrier for electrons subtracts, is unchecked, as are the density, the permittivity and the bonds.", "properties": {}}, "caveats": ["The potential feels no long-range field, and it sets where the ions near the interface end up, and so the interface's dipole. Melting eight pairs again in r²SCAN moved their mean barriers by up to 0.7 eV, and the standard errors leave that out.", "A stack has a gap if r²SCAN gives it over 0.3 eV at its one k-point. The others are averaged in, and the mean is unsound if they are the majority.", "By our own rule, a cell is partly crystallised if its cations' strongest Bragg peak is over half a perfect crystal's. Glassy ones have 0.15 to 0.4 of it, and some lie between.", "The hybrid's gaps of these glasses can miss those of real films by about 2 eV either way. Silica's is 9.9 eV against a measured 8.9 (Afanas'ev and Stesmans, 2000)."], "this_stack": {"electron_barrier_ev": 1.866, "hole_barrier_ev": 2.981, "r2scan_gap_at_one_k_point_ev": 1.878}, "mean_of_all_stacks": {"electron_barrier_ev": 1.613, "hole_barrier_ev": 3.233, "percent_with_a_gap": 100.0}, "partly_crystallised": false, "strongest_bragg_peak_of_the_cations": 0.179, "mean_atom_of_the_channel_faces": {"bonds_to_insulator_anions": 2.0, "bonds_to_insulator_cations": 0.25, "bonds_along_the_face": 0.0, "share_with_under_four_bonds": 0.062}, "largest_force_left_ev_angstrom": 0.145, "quench_ps": 13.8, "structure_from_learned_potential": {"lattice_angstrom": [[11.347, 0.0, 0.0], [0.0, 11.347, 0.0], [0.0, 0.0, 31.671]], "sites_fractional": [["Al", 0.0127, 0.9865, 0.4538], ["Ga", 0.2573, 0.2708, 0.4333], ["Al", 0.963, 0.4685, 0.4508], ["Ga", 0.2597, 0.7617, 0.4417], ["Al", 0.4336, 0.9978, 0.4603], ["Ga", 0.7588, 0.2412, 0.4409], ["Al", 0.4775, 0.4674, 0.4562], ["Ga", 0.8091, 0.7834, 0.4579], ["As", 0.1141, 0.391, 0.4005], ["As", 0.3736, 0.1192, 0.3992], ["As", 0.123, 0.8759, 0.3999], ["As", 0.3861, 0.6185, 0.4064], ["As", 0.6219, 0.374, 0.4054], ["As", 0.8952, 0.1183, 0.4024], ["As", 0.6212, 0.8835, 0.4183], ["As", 0.8773, 0.6266, 0.406], ["Al", 0.0018, 0.2511, 0.3569], ["Ga", 0.2465, 0.9984, 0.3558], ["Al", 0.9993, 0.747, 0.3579], ["Ga", 0.2543, 0.5099, 0.3583], ["Al", 0.5032, 0.2503, 0.3581], ["Ga", 0.7486, 0.9978, 0.3632], ["Al", 0.5099, 0.7537, 0.3637], ["Ga", 0.7466, 0.5019, 0.3601], ["As", 0.1246, 0.125, 0.3135], ["As", 0.3754, 0.375, 0.3135], ["As", 0.1246, 0.625, 0.3135], ["As", 0.3754, 0.875, 0.3135], ["As", 0.6246, 0.125, 0.3135], ["As", 0.8754, 0.375, 0.3135], ["As", 0.6246, 0.625, 0.3135], ["As", 0.8754, 0.875, 0.3135], ["Al", 0.0, 0.0, 0.2687], ["Ga", 0.25, 0.25, 0.2687], ["Al", 0.0, 0.5, 0.2687], ["Ga", 0.25, 0.75, 0.2687], ["Al", 0.5, 0.0, 0.2687], ["Ga", 0.75, 0.25, 0.2687], ["Al", 0.5, 0.5, 0.2687], ["Ga", 0.75, 0.75, 0.2687], ["As", 0.1246, 0.375, 0.2239], ["As", 0.3754, 0.125, 0.2239], ["As", 0.1246, 0.875, 0.2239], ["As", 0.3754, 0.625, 0.2239], ["As", 0.6246, 0.375, 0.2239], ["As", 0.8754, 0.125, 0.2239], ["As", 0.6246, 0.875, 0.2239], ["As", 0.8754, 0.625, 0.2239], ["Al", 0.0, 0.25, 0.1791], ["Ga", 0.25, 0.0, 0.1791], ["Al", 0.0, 0.75, 0.1791], ["Ga", 0.25, 0.5, 0.1791], ["Al", 0.5, 0.25, 0.1791], ["Ga", 0.75, 0.0, 0.1791], ["Al", 0.5, 0.75, 0.1791], ["Ga", 0.75, 0.5, 0.1791], ["As", 0.1246, 0.125, 0.1344], ["As", 0.3754, 0.375, 0.1344], ["As", 0.1246, 0.625, 0.1344], ["As", 0.3754, 0.875, 0.1344], ["As", 0.6246, 0.125, 0.1344], ["As", 0.8754, 0.375, 0.1344], ["As", 0.6246, 0.625, 0.1344], ["As", 0.8754, 0.875, 0.1344], ["Al", 0.0119, 0.9923, 0.087], ["Ga", 0.242, 0.2529, 0.086], ["Al", 0.9913, 0.503, 0.0865], ["Ga", 0.2511, 0.7486, 0.0909], ["Al", 0.4949, 0.0045, 0.0907], ["Ga", 0.7545, 0.2516, 0.0908], ["Al", 0.4985, 0.4987, 0.0899], ["Ga", 0.7548, 0.7485, 0.0902], ["As", 0.0994, 0.3688, 0.039], ["As", 0.3777, 0.1281, 0.0426], ["As", 0.1386, 0.8626, 0.0419], ["As", 0.3643, 0.6164, 0.0455], ["As", 0.6397, 0.3878, 0.0473], ["As", 0.8816, 0.1292, 0.0435], ["As", 0.6209, 0.873, 0.0505], ["As", 0.8771, 0.6404, 0.0398], ["Al", 0.9654, 0.2513, 0.9862], ["Ga", 0.2976, 0.96, 0.9986], ["Al", 0.0143, 0.7474, 0.9869], ["Ga", 0.2105, 0.5186, 0.001], ["Al", 0.5398, 0.2366, 0.0091], ["Ga", 0.7406, 0.0104, 0.0086], ["Al", 0.4998, 0.7375, 0.0064], ["Ga", 0.7223, 0.5449, 0.9968], ["O", 0.6024, 0.9827, 0.7485], ["Hf", 0.8909, 0.8557, 0.9091], ["Al", 0.1803, 0.7824, 0.6702], ["O", 0.7329, 0.5018, 0.9396], ["Hf", 0.2651, 0.9486, 0.5336], ["Al", 0.6726, 0.3076, 0.7496], ["Al", 0.4429, 0.2456, 0.7742], ["O", 0.4948, 0.1379, 0.8174], ["O", 0.2112, 0.1343, 0.6652], ["O", 0.5269, 0.545, 0.4988], ["Al", 0.3014, 0.0564, 0.699], ["O", 0.0731, 0.2982, 0.5577], ["O", 0.7488, 0.1783, 0.7282], ["O", 0.8123, 0.2036, 0.5654], ["O", 0.7766, 0.722, 0.8777], ["Hf", 0.5798, 0.9245, 0.9453], ["O", 0.1899, 0.3682, 0.6235], ["O", 0.1939, 0.5533, 0.5583], ["O", 0.5756, 0.9282, 0.8292], ["O", 0.9223, 0.7018, 0.9423], ["Al", 0.8218, 0.6105, 0.5451], ["O", 0.6106, 0.1155, 0.981], ["Al", 0.2037, 0.3963, 0.5677], ["O", 0.222, 0.9173, 0.7034], ["Hf", 0.5889, 0.5344, 0.8043], ["Hf", 0.9646, 0.6338, 0.641], ["O", 0.1574, 0.6387, 0.6338], ["Al", 0.9375, 0.3885, 0.683], ["O", 0.3416, 0.8772, 0.4774], ["O", 0.9681, 0.5681, 0.7791], ["O", 0.8826, 0.9288, 0.478], ["O", 0.2035, 0.5267, 0.8055], ["O", 0.5341, 0.2406, 0.726], ["O", 0.4195, 0.2378, 0.9019], ["Hf", 0.4143, 0.6654, 0.7316], ["O", 0.7999, 0.8253, 0.8046], ["O", 0.5545, 0.4964, 0.592], ["O", 0.1844, 0.7866, 0.5508], ["O", 0.3722, 0.8233, 0.7649], ["O", 0.4421, 0.0325, 0.6723], ["O", 0.228, 0.6951, 0.7174], ["O", 0.0089, 0.7458, 0.8665], ["Al", 0.0279, 0.2529, 0.9032], ["O", 0.5525, 0.3662, 0.7857], ["Al", 0.2202, 0.8284, 0.7491], ["O", 0.0066, 0.4836, 0.5048], ["O", 0.2377, 0.9966, 0.9476], ["O", 0.866, 0.4821, 0.6441], ["Hf", 0.3416, 0.6159, 0.851], ["O", 0.0736, 0.4028, 0.9048], ["O", 0.9617, 0.2619, 0.6527], ["Al", 0.3505, 0.2435, 0.5092], ["O", 0.8809, 0.6917, 0.503], ["O", 0.3931, 0.0911, 0.5031], ["Hf", 0.1061, 0.4598, 0.7594], ["O", 0.2359, 0.4077, 0.7221], ["O", 0.8607, 0.3564, 0.4684], ["Hf", 0.1803, 0.4, 0.8509], ["Hf", 0.6513, 0.0831, 0.854], ["Al", 0.7096, 0.5893, 0.708], ["O", 0.5767, 0.6816, 0.8418], ["O", 0.5347, 0.0494, 0.9063], ["O", 0.8306, 0.9341, 0.7115], ["O", 0.1824, 0.0907, 0.5651], ["O", 0.3941, 0.9489, 0.5744], ["Hf", 0.6271, 0.6227, 0.9054], ["O", 0.8998, 0.5233, 0.8694], ["O", 0.7439, 0.4419, 0.7237], ["O", 0.3882, 0.5537, 0.6748], ["Al", 0.7173, 0.8135, 0.5904], ["O", 0.4517, 0.585, 0.9074], ["O", 0.1843, 0.5762, 0.8807], ["Al", 0.5563, 0.1948, 0.9279], ["O", 0.7852, 0.3424, 0.794], ["O", 0.6975, 0.0474, 0.6476], ["Hf", 0.221, 0.4847, 0.6679], ["Hf", 0.4541, 0.9731, 0.7858], ["O", 0.0692, 0.3357, 0.8045], ["Hf", 0.8238, 0.1523, 0.6272], ["Al", 0.8686, 0.819, 0.6807], ["Hf", 0.8855, 0.6712, 0.8248], ["O", 0.2929, 0.0003, 0.8326], ["O", 0.707, 0.2888, 0.6403], ["O", 0.412, 0.6604, 0.5787], ["Al", 0.1077, 0.1495, 0.5198], ["O", 0.1096, 0.6223, 0.9713], ["O", 0.58, 0.8039, 0.6162], ["Hf", 0.3261, 0.1645, 0.8539], ["O", 0.956, 0.1589, 0.5066], ["Al", 0.8478, 0.4657, 0.7669], ["Hf", 0.911, 0.329, 0.5298], ["Hf", 0.4389, 0.9006, 0.6309], ["Hf", 0.8058, 0.9803, 0.7694], ["O", 0.3497, 0.4296, 0.8647], ["Hf", 0.6123, 0.095, 0.6998], ["O", 0.9516, 0.3609, 0.7387], ["O", 0.9131, 0.2512, 0.8646], ["O", 0.8291, 0.7777, 0.6278], ["O", 0.2862, 0.7756, 0.8614], ["O", 0.04, 0.1564, 0.9488], ["Hf", 0.1597, 0.8811, 0.847], ["O", 0.122, 0.0066, 0.4929], ["O", 0.7969, 0.4555, 0.556], ["O", 0.0398, 0.9643, 0.8885], ["O", 0.2878, 0.8047, 0.6296], ["O", 0.998, 0.8974, 0.9633], ["O", 0.0474, 0.5078, 0.6877], ["O", 0.5295, 0.3201, 0.9619], ["O", 0.0232, 0.7876, 0.6715], ["Hf", 0.9196, 0.2262, 0.8002], ["O", 0.6524, 0.5683, 0.6571], ["O", 0.7557, 0.9228, 0.9589], ["O", 0.331, 0.3272, 0.5531], ["Al", 0.2551, 0.6885, 0.5877], ["O", 0.743, 0.936, 0.5585], ["O", 0.4368, 0.8642, 0.9803], ["Hf", 0.4133, 0.4136, 0.9237], ["O", 0.6846, 0.6759, 0.5589], ["O", 0.469, 0.7646, 0.6824], ["O", 0.6469, 0.473, 0.8665], ["O", 0.8369, 0.6737, 0.7002], ["O", 0.1667, 0.2186, 0.8747], ["O", 0.6762, 0.2308, 0.8937], ["O", 0.6027, 0.6551, 0.9763], ["O", 0.9559, 0.0655, 0.7803], ["O", 0.5857, 0.8023, 0.9051], ["Hf", 0.71, 0.4389, 0.6147], ["O", 0.8891, 0.321, 0.9451], ["Hf", 0.1079, 0.1793, 0.6202], ["Al", 0.5363, 0.5938, 0.5489], ["O", 0.1209, 0.8402, 0.7894], ["Hf", 0.8067, 0.0568, 0.5207], ["O", 0.4165, 0.5917, 0.7924], ["O", 0.7581, 0.9506, 0.8767], ["O", 0.9515, 0.6306, 0.5774], ["O", 0.7035, 0.1454, 0.4847], ["O", 0.5857, 0.6167, 0.7405], ["Hf", 0.0328, 0.5833, 0.9094], ["Al", 0.089, 0.0082, 0.9402], ["O", 0.758, 0.5757, 0.7939], ["O", 0.9747, 0.0684, 0.6144], ["O", 0.3641, 0.0949, 0.7492], ["O", 0.2884, 0.4333, 0.9613], ["Al", 0.6694, 0.8184, 0.8505], ["O", 0.2028, 0.2316, 0.4875], ["O", 0.3132, 0.2737, 0.8064], ["Hf", 0.072, 0.6481, 0.5231], ["Hf", 0.5034, 0.6374, 0.6365], ["Hf", 0.7903, 0.3816, 0.8935], ["O", 0.3901, 0.3408, 0.4658], ["O", 0.7584, 0.1202, 0.809], ["O", 0.1474, 0.6793, 0.471]]}, "structure_after_r2scan": {"lattice_angstrom": [[11.347, 0.0, 0.0], [0.0, 11.347, 0.0], [0.0, 0.0, 31.671]], "sites_fractional": [["Al", 0.0081, 0.9865, 0.4535], ["Ga", 0.2539, 0.2688, 0.4331], ["Al", 0.9608, 0.4655, 0.4504], ["Ga", 0.2562, 0.7606, 0.4419], ["Al", 0.4301, 0.997, 0.4604], ["Ga", 0.7554, 0.2391, 0.4405], ["Al", 0.4738, 0.4667, 0.4561], ["Ga", 0.8067, 0.7815, 0.4579], ["As", 0.1127, 0.3899, 0.4003], ["As", 0.3711, 0.1184, 0.3994], ["As", 0.121, 0.8755, 0.4], ["As", 0.3831, 0.6184, 0.4066], ["As", 0.6198, 0.3736, 0.4056], ["As", 0.8928, 0.1179, 0.4021], ["As", 0.6203, 0.8807, 0.4186], ["As", 0.8749, 0.626, 0.4061], ["Al", 0.0012, 0.2502, 0.3567], ["Ga", 0.2451, 0.9974, 0.3558], ["Al", 0.9983, 0.7454, 0.3581], ["Ga", 0.2533, 0.5087, 0.3583], ["Al", 0.5015, 0.2492, 0.3583], ["Ga", 0.7469, 0.9961, 0.3631], ["Al", 0.5083, 0.7523, 0.3637], ["Ga", 0.7457, 0.5007, 0.3601], ["As", 0.1246, 0.125, 0.3135], ["As", 0.3754, 0.375, 0.3135], ["As", 0.1246, 0.625, 0.3135], ["As", 0.3754, 0.875, 0.3135], ["As", 0.6246, 0.125, 0.3135], ["As", 0.8754, 0.375, 0.3135], ["As", 0.6246, 0.625, 0.3135], ["As", 0.8754, 0.875, 0.3135], ["Al", 0.0, 0.0, 0.2687], ["Ga", 0.25, 0.25, 0.2687], ["Al", 0.0, 0.5, 0.2687], ["Ga", 0.25, 0.75, 0.2687], ["Al", 0.5, 0.0, 0.2687], ["Ga", 0.75, 0.25, 0.2687], ["Al", 0.5, 0.5, 0.2687], ["Ga", 0.75, 0.75, 0.2687], ["As", 0.1246, 0.375, 0.2239], ["As", 0.3754, 0.125, 0.2239], ["As", 0.1246, 0.875, 0.2239], ["As", 0.3754, 0.625, 0.2239], ["As", 0.6246, 0.375, 0.2239], ["As", 0.8754, 0.125, 0.2239], ["As", 0.6246, 0.875, 0.2239], ["As", 0.8754, 0.625, 0.2239], ["Al", 0.0, 0.25, 0.1791], ["Ga", 0.25, 0.0, 0.1791], ["Al", 0.0, 0.75, 0.1791], ["Ga", 0.25, 0.5, 0.1791], ["Al", 0.5, 0.25, 0.1791], ["Ga", 0.75, 0.0, 0.1791], ["Al", 0.5, 0.75, 0.1791], ["Ga", 0.75, 0.5, 0.1791], ["As", 0.1246, 0.125, 0.1344], ["As", 0.3754, 0.375, 0.1344], ["As", 0.1246, 0.625, 0.1344], ["As", 0.3754, 0.875, 0.1344], ["As", 0.6246, 0.125, 0.1344], ["As", 0.8754, 0.375, 0.1344], ["As", 0.6246, 0.625, 0.1344], ["As", 0.8754, 0.875, 0.1344], ["Al", 0.0119, 0.9926, 0.0869], ["Ga", 0.2428, 0.2525, 0.0861], ["Al", 0.9927, 0.5024, 0.0866], ["Ga", 0.2505, 0.7485, 0.0903], ["Al", 0.4946, 0.005, 0.0902], ["Ga", 0.7543, 0.2509, 0.091], ["Al", 0.4975, 0.4988, 0.0894], ["Ga", 0.7562, 0.7466, 0.0903], ["As", 0.0999, 0.3683, 0.0386], ["As", 0.3751, 0.1262, 0.0414], ["As", 0.1348, 0.8613, 0.0409], ["As", 0.3625, 0.6153, 0.0442], ["As", 0.6382, 0.3843, 0.0472], ["As", 0.8844, 0.1315, 0.0427], ["As", 0.6218, 0.8719, 0.05], ["As", 0.8786, 0.6386, 0.0396], ["Al", 0.9699, 0.2524, 0.9847], ["Ga", 0.2933, 0.9577, 0.9975], ["Al", 0.0086, 0.7465, 0.9847], ["Ga", 0.2062, 0.5201, 0.999], ["Al", 0.5374, 0.2348, 0.0079], ["Ga", 0.7534, 0.9995, 0.0097], ["Al", 0.5003, 0.7357, 0.0056], ["Ga", 0.7246, 0.5369, 0.9984], ["O", 0.5939, 0.9826, 0.7473], ["Hf", 0.8857, 0.8573, 0.908], ["Al", 0.1735, 0.782, 0.6708], ["O", 0.7341, 0.4949, 0.9408], ["Hf", 0.2601, 0.9473, 0.5337], ["Al", 0.6661, 0.3098, 0.7498], ["Al", 0.4373, 0.2465, 0.7743], ["O", 0.4926, 0.1377, 0.8159], ["O", 0.2004, 0.1317, 0.6651], ["O", 0.5216, 0.5447, 0.4988], ["Al", 0.2917, 0.0571, 0.6998], ["O", 0.0677, 0.2986, 0.5571], ["O", 0.7418, 0.179, 0.7287], ["O", 0.8037, 0.2031, 0.5646], ["O", 0.7658, 0.7242, 0.8732], ["Hf", 0.5759, 0.9372, 0.9491], ["O", 0.1853, 0.3648, 0.6231], ["O", 0.188, 0.5518, 0.5586], ["O", 0.5654, 0.9238, 0.8294], ["O", 0.9146, 0.7026, 0.9404], ["Al", 0.8166, 0.6103, 0.5455], ["O", 0.6046, 0.1149, 0.9786], ["Al", 0.1987, 0.3952, 0.5675], ["O", 0.2151, 0.9165, 0.7041], ["Hf", 0.5811, 0.5348, 0.8063], ["Hf", 0.9588, 0.6337, 0.6412], ["O", 0.1508, 0.6374, 0.634], ["Al", 0.9293, 0.3874, 0.6826], ["O", 0.3381, 0.8766, 0.4772], ["O", 0.9584, 0.5681, 0.7778], ["O", 0.8785, 0.9273, 0.4773], ["O", 0.195, 0.5274, 0.8014], ["O", 0.5285, 0.2433, 0.7261], ["O", 0.4177, 0.2395, 0.9003], ["Hf", 0.4065, 0.6644, 0.7327], ["O", 0.8344, 0.8345, 0.7967], ["O", 0.5487, 0.4963, 0.5917], ["O", 0.1793, 0.7861, 0.5507], ["O", 0.3669, 0.8243, 0.7643], ["O", 0.4323, 0.0336, 0.6727], ["O", 0.2202, 0.6944, 0.7177], ["O", 0.0052, 0.7466, 0.866], ["Al", 0.0293, 0.2611, 0.9023], ["O", 0.5464, 0.3694, 0.7858], ["Al", 0.2144, 0.827, 0.7497], ["O", 0.0037, 0.4818, 0.5041], ["O", 0.235, 0.9923, 0.9458], ["O", 0.8591, 0.4829, 0.6443], ["Hf", 0.3581, 0.631, 0.8569], ["O", 0.0782, 0.41, 0.9002], ["O", 0.9535, 0.2623, 0.6515], ["Al", 0.3462, 0.2427, 0.5089], ["O", 0.8763, 0.6901, 0.5031], ["O", 0.3886, 0.0904, 0.5029], ["Hf", 0.0966, 0.459, 0.7578], ["O", 0.2275, 0.4025, 0.7209], ["O", 0.8574, 0.3543, 0.4679], ["Hf", 0.1894, 0.408, 0.8473], ["Hf", 0.648, 0.0831, 0.8519], ["Al", 0.7008, 0.5919, 0.7086], ["O", 0.5535, 0.6801, 0.848], ["O", 0.5314, 0.0486, 0.905], ["O", 0.8237, 0.9431, 0.7065], ["O", 0.1762, 0.0904, 0.5648], ["O", 0.3867, 0.9464, 0.5752], ["Hf", 0.6289, 0.6202, 0.9099], ["O", 0.8959, 0.5249, 0.869], ["O", 0.7348, 0.445, 0.7247], ["O", 0.3805, 0.5524, 0.6751], ["Al", 0.7089, 0.813, 0.5904], ["O", 0.4538, 0.5861, 0.9147], ["O", 0.1893, 0.5851, 0.8783], ["Al", 0.5542, 0.1959, 0.9261], ["O", 0.7786, 0.3454, 0.7954], ["O", 0.6836, 0.0511, 0.6458], ["Hf", 0.2151, 0.4814, 0.6675], ["Hf", 0.449, 0.974, 0.7847], ["O", 0.0688, 0.3357, 0.8032], ["Hf", 0.8151, 0.1518, 0.6264], ["Al", 0.8616, 0.8198, 0.6797], ["Hf", 0.8822, 0.681, 0.8219], ["O", 0.2863, 0.0021, 0.8313], ["O", 0.7019, 0.2906, 0.6406], ["O", 0.4048, 0.6586, 0.5791], ["Al", 0.1026, 0.1484, 0.5193], ["O", 0.1063, 0.6244, 0.9687], ["O", 0.5721, 0.8031, 0.6163], ["Hf", 0.321, 0.1635, 0.854], ["O", 0.9505, 0.1572, 0.5066], ["Al", 0.8373, 0.4697, 0.7679], ["Hf", 0.9058, 0.3282, 0.5296], ["Hf", 0.4316, 0.9, 0.6321], ["Hf", 0.8182, 0.9885, 0.7658], ["O", 0.3585, 0.4434, 0.8638], ["Hf", 0.6048, 0.0963, 0.6997], ["O", 0.9399, 0.3601, 0.7385], ["O", 0.9139, 0.2557, 0.8634], ["O", 0.8224, 0.7772, 0.6269], ["O", 0.289, 0.7863, 0.8646], ["O", 0.0435, 0.1586, 0.9476], ["Hf", 0.1569, 0.8817, 0.8477], ["O", 0.1175, 0.0058, 0.4923], ["O", 0.7927, 0.4551, 0.5563], ["O", 0.034, 0.9669, 0.8875], ["O", 0.2804, 0.8041, 0.6301], ["O", 0.996, 0.8964, 0.9618], ["O", 0.0408, 0.5052, 0.687], ["O", 0.5273, 0.3199, 0.961], ["O", 0.0164, 0.7881, 0.6713], ["Hf", 0.9191, 0.2327, 0.7986], ["O", 0.6441, 0.5672, 0.6577], ["O", 0.757, 0.9264, 0.9575], ["O", 0.3261, 0.3272, 0.5525], ["Al", 0.2481, 0.6883, 0.5881], ["O", 0.7358, 0.9338, 0.5577], ["O", 0.4342, 0.8638, 0.9809], ["Hf", 0.4096, 0.4129, 0.9241], ["O", 0.6784, 0.6751, 0.5588], ["O", 0.4613, 0.7632, 0.6828], ["O", 0.6447, 0.4762, 0.8674], ["O", 0.8281, 0.676, 0.6997], ["O", 0.1668, 0.222, 0.874], ["O", 0.6742, 0.2296, 0.8915], ["O", 0.6076, 0.6494, 0.979], ["O", 0.9633, 0.0788, 0.7746], ["O", 0.5847, 0.802, 0.9121], ["Hf", 0.7039, 0.44, 0.615], ["O", 0.8993, 0.3238, 0.9425], ["Hf", 0.0998, 0.1776, 0.6196], ["Al", 0.5297, 0.5936, 0.549], ["O", 0.1187, 0.8374, 0.7907], ["Hf", 0.8009, 0.0552, 0.5205], ["O", 0.4114, 0.5986, 0.7947], ["O", 0.7484, 0.9466, 0.8752], ["O", 0.9463, 0.6291, 0.5776], ["O", 0.6988, 0.1414, 0.4834], ["O", 0.5771, 0.618, 0.7412], ["Hf", 0.0345, 0.5873, 0.9061], ["Al", 0.0861, 0.0091, 0.9391], ["O", 0.7479, 0.5831, 0.7945], ["O", 0.9656, 0.0684, 0.6123], ["O", 0.3565, 0.0985, 0.7493], ["O", 0.2798, 0.429, 0.9596], ["Al", 0.6434, 0.8201, 0.8591], ["O", 0.1985, 0.2304, 0.4871], ["O", 0.3122, 0.2792, 0.8081], ["Hf", 0.067, 0.6467, 0.523], ["Hf", 0.4953, 0.636, 0.6369], ["Hf", 0.7924, 0.3839, 0.8914], ["O", 0.3867, 0.3393, 0.4651], ["O", 0.763, 0.1161, 0.8089], ["O", 0.1445, 0.6782, 0.4714]]}, "definitions": "The barrier for holes is the channel's valence edge less the insulator's, and that for electrons is the insulator's conduction edge less the channel's. By our own rule, the glass's valence edge passes over one filled level for every 20 anions, which in oxides usually puts it 0.2 to 0.7 eV under the highest, and with nitrogen can put it further. Its conduction edge passes over up to as many empty levels that are spread over fewer than ten atoms.", "run_times": ["r²SCAN and HSE06 on the channel's crystal in our DFT code (8 atoms): 41 s on 16 vCPUs (AMD EPYC).", "melt, quench and vibrations of the glass with PET-MAD, 6 runs (112 atoms): 1,629 to 2,533 s each on 4 vCPUs (AMD EPYC).", "r²SCAN relaxation of the glass in our DFT code, 6 runs (112 atoms): 223 to 724 s each on 16 vCPUs (AMD EPYC, Intel Xeon).", "levels of the glass in our DFT code, once with HSE06 and twice with dielectric-dependent PBE0, 6 runs (112 atoms): 414 to 774 s each on 16 vCPUs (AMD EPYC, Intel Xeon).", "melt and quench of the insulator on the channel with PET-MAD, 10 runs (240 atoms): 598 to 1,535 s each on 16 vCPUs (AMD EPYC, Intel Xeon).", "r²SCAN relaxation of the stack in our DFT code, 10 runs (240 atoms): 207 to 866 s each on 16 vCPUs (AMD EPYC, Intel Xeon)."]}